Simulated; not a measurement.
{"formula": "Tl3Sr2PaTe6", "space_group": "C2/m", "property": "spin–orbit splittings at the band edges", "method": {"name": "r²SCAN with spin–orbit coupling", "program": "dft", "known_error": "In our tests on 11 semiconductors with no atom heavier than tellurium, r²SCAN's split-off energies were typically 5% under the measured ones (in Carrier and Wei, arXiv:cond-mat/0403409), while its gaps are usually too narrow, and its spin splittings have had only one test against measurement (Sakano et al., arXiv:1205.3005)."}, "notes": ["The bands, and so the gap, were made self-consistent with spin–orbit coupling, with no atom moved.", "The crystal has an inversion, which with time reversal keeps every level twofold, so no band's spins are split.", "Coordinates of k are in the reciprocal axes of the conventional cell.", "The remaining notes are on the crystal's structure and ground state.", "Few compounds of Pa have been made, so a missing competing phase is likelier than usual.", "Without spin–orbit coupling, a narrow gap in r²SCAN+rVV10 of a compound of Sb, Te, Hg or Tl can be too wide as well as too narrow.", "With spin–orbit coupling a gap in r²SCAN+rVV10 is usually too narrow, so it needn't be nearer the real one than the gap without."], "structure": {"cell": {"a": 8.018, "b": 13.79, "c": 8.397, "beta": 108.25}, "sites": [["Tl", "2a", 0, 0, 0], ["Tl", "4g", 0, 0.3286, 0], ["Sr", "4h", 0, 0.1652, 0.5], ["Pa", "2d", 0, 0.5, 0.5], ["Te", "4i", 0.2724, 0, 0.7301], ["Te", "8j", 0.2264, 0.3472, 0.7214]], "relaxed_in": "r²SCAN+rVV10", "starting_structure": "a calculated one from the Alexandria database"}, "values": {"r²SCAN_gap_without_the_coupling_eV": 0.94, "r²SCAN_gap_with_the_coupling_eV": 0.8, "valence_top_at": "zone-boundary point k = (0, 0, 0.5)", "conduction_bottom_at": "near k = (0.12, 0.04, −0.33)", "valence_spin_splitting_meV": 0, "valence_spin_splitting_coefficient_α_eV_Å": 0, "conduction_spin_splitting_meV": 0, "conduction_spin_splitting_coefficient_α_eV_Å": 0}, "ground_state": {"method": "r²SCAN+rVV10", "program": "dft", "energy_above_hull_meV_per_atom": 0, "magnetic_order": "none"}, "notes_on_the_results": {"notes": ["Without the coupling, the conduction edge at the zone-boundary point k = (0, 1, 0.5) has three levels within 238 meV. With it, the second pair of levels there lies 229 meV higher than the first, and the third 284 meV higher. The closest fit to one threefold level has a split-off energy of 121 meV. That doesn't count as a value, since they may be unrelated f levels of Pa.", "Without the coupling, the valence edge isn't a threefold level that lies clear of the other bands, so it gets no split-off energy."]}, "run_times": {"this_property": ["r²SCAN single point, 2 runs (12 atoms): 11 s (3×3×3 k-mesh) and 29 s (100 k-points) on 4 vCPUs (Intel Xeon).", "r²SCAN single point with band energies (12 atoms, 63 k-points, bands at 85 k-points): 21 s on 16 vCPUs (Intel Xeon).", "r²SCAN single point with band energies (12 atoms, 63 k-points, bands at 17 k-points): 19 s on 4 vCPUs (Intel Xeon).", "r²SCAN+SOC single point with band energies (12 atoms, 32 k-points, with a search for the band edges over many further k-points): 32 s on 16 vCPUs (Intel Xeon).", "Together these used 18 vCPU-minutes."]}}